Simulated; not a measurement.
{"formula": "Ti4CSe5", "space_group": "C2/m", "property": "relaxed structure and formation energy", "method": {"name": "r²SCAN", "program": "dft", "known_error": "On compounds other than oxides and halides in our tests, it missed measured formation enthalpies by 0.06 eV per atom and volumes by 1.6% on average. Its competing phases and elements may have used any of our builds. Put on one zero, their energies agreed within 0.13 meV per atom in nine of ten, but about one magnetic run in fifty ended in another state."}, "notes": ["A learned potential took the relaxation's first steps, and DFT finished it. No distortion of lower symmetry was looked for, except any that an order of spins or orbitals brings, so the crystal may be unstable against one.", "The hull is built from a list of measured and predicted phases of these elements, in the same method. Most of those were relaxed by a learned potential and then loosely by DFT, which in a few left the potential's cell as it was.", "In our tests the cohesive energies of 22 transition metals missed by 0.4 eV per atom on average, and a compound carries its elements' errors in proportion.", "The states at the Fermi level are averaged over about 0.1 eV.", "A label such as Ti1 counts that element's sites, in the structure's order.", "The formation energy is relative to ω-Ti (lower in r²SCAN than its usual form), graphite and trigonal Se.", "Our list of phases has no other structure of this formula, so none was compared."], "values": {"formation_energy_eV_per_atom": -1.197, "energy_above_hull_meV_per_atom": 74, "cohesive_energy_eV_per_atom": 5.1, "band_gap_eV": 0.0, "states_at_fermi_level_per_eV_per_atom": 0.47, "unenhanced_sommerfeld_coefficient_mJ_per_K2_per_mol_of_atoms": 1.12, "density_g_per_cm3": 5.38, "volume_Å3_per_atom": 18.45, "magnetic_order": "none", "dimensions_of_bonding": 3, "is_polar": false, "nearest_neighbours_Å": {"Ti–C": 2.12, "Ti–Se": 2.5}, "neighbours": {"Ti1": "1 C at 2.12 Å, 5 Se (2 at 2.50, 2 at 2.52 and 1 at 2.97 Å) and 4 Ti (2 at 3.11 and 2 at 3.12 Å) [TiCSe₅ octahedron, uneven bonds, angles 80 to 100°]", "Ti2": "2 C at 2.28 Å (96° apart), 4 Se (1 at 2.51, 1 at 2.57 and 2 at 2.64 Å) and 5 Ti (1 at 3.04, 2 at 3.11 and 2 at 3.12 Å) [TiC₂Se₄ octahedron, angles 80 to 96°]", "C": "6 Ti (2 at 2.12 and 4 at 2.28 Å)", "Se1": "4 Ti at 2.64 Å", "Se2": "4 Ti (2 at 2.52, 1 at 2.57 and 1 at 2.97 Å)", "Se3": "3 Ti (2 at 2.50 and 1 at 2.51 Å)"}, "lowest_mixture_of_other_formulas": [{"formula": "Ti5Se8", "space_group": "C2/m", "share_of_atoms": 0.812, "formation_energy_eV_per_atom": -1.353, "structure_is_by_analogy": true}, {"formula": "TiC", "space_group": "Fm-3m", "share_of_atoms": 0.175, "formation_energy_eV_per_atom": -0.98, "structure_is_from": "the Materials Project"}, {"formula": "C", "share_of_atoms": 0.013}], "energy_above_that_mixture_meV_per_atom": 74}, "structure": {"cell": {"a": 15.676, "b": 3.402, "c": 7.082, "beta": 102.25}, "sites": [["Ti", "4i", 0.1386, 0, 0.0684], ["Ti", "4i", 0.4992, 0, 0.2145], ["C", "2a", 0, 0, 0], ["Se", "2c", 0, 0, 0.5], ["Se", "4i", 0.3326, 0, 0.1738], ["Se", "4i", 0.338, 0, 0.6679]], "relaxed_in": "r²SCAN", "before_relaxation": {"source": "a calculated one from the Alexandria database", "space_group": "C2/m", "cell": {"a": 15.649, "b": 3.383, "c": 7.126, "beta": 101.96}, "sites": [["Ti", "4i", 0.1393, 0, 0.0674], ["Ti", "4i", 0.4987, 0, 0.2108], ["C", "2a", 0, 0, 0], ["Se", "2c", 0, 0, 0.5], ["Se", "4i", 0.3311, 0, 0.1776], ["Se", "4i", 0.3378, 0, 0.6664]]}}, "notes_on_the_results": {"notes": ["Through its 1 C and 5 Se, Ti1 shares edges with 8 Ti, and corners with 2 Ti (Ti–C/Se–Ti 172 to 180°). Through its 2 C and 4 Se, Ti2 shares edges with 8 Ti, and corners with 5 Ti (Ti–C/Se–Ti 172 to 180°).", "The strongest bonds, judged by their lengths, form a three-dimensional network, which would be layers without the Ti–Se bonds of 2.97 Å or more.", "No lower state came from starting with parallel or opposed spins."]}, "run_times": {"relaxation_and_ground_state": ["The learned potential PET-MAD, first guess at the structure, which DFT may not use (10 atoms): 12 s on 4 vCPUs (AMD EPYC).", "r²SCAN single point, 2 runs (10 atoms): 12 s (192 k-points, light settings) and 18 s (60 k-points, spin-polarised) on 4 vCPUs (AMD EPYC).", "r²SCAN single point, 9 runs: from 9 s (10 atoms, 192 k-points, spin-polarised, light settings) to 21 s (20 atoms, 96 k-points, spin-polarised, light settings) on 16 vCPUs (AMD EPYC), summing to 2.0 min.", "r²SCAN relaxation, 2 runs (10 atoms): 18 s (240 k-points, 6 steps) and 24 s (576 k-points, 5 steps) on 16 vCPUs (AMD EPYC).", "r²SCAN single point with band energies (10 atoms, 288 k-points, bands at 341 k-points): 18 s on 16 vCPUs (AMD EPYC).", "Together these used 51 vCPU-minutes."]}}